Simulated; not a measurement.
{"step": "CHCHCHCHCHC* → CHCHCCHCHC* + H*", "face": "C49-TiSi₂(021)", "about": "Part of a network of reactions for the thermal atomic layer deposition of TiSi2 on itself. The slab was cut from the crystal at rev-vdW-DF2's lattice (a = 3.537, b = 13.585, c = 3.572 Å), and is 8.6 Å thick, with its lowest 56% of atoms held and Si outermost. In rev-vdW-DF2 it had the lowest surface energy, by only 0.1%, of 34 endings of 9 low-index faces that aren't polar, each in its smallest cell, at chemical potentials midway between those of the film's equilibria with its two neighbouring solids. In rev-vdW-DF2's tests of this slab with Cl, CO and an adatom, a finer k-mesh than the energies' moved an energy of adsorption by up to 0.010 eV (0.7%), a wider cell (where the site was the same) by 0.01 eV (0.8%), and more held layers by 0.04 eV (3.3%), where the percentages are of those energies' mean size. By rev-vdW-DF2's static energies this ending would take up more Si even at the film's Si-poor limit, so a lone fragment here binds to a face that would probably be partly covered. The solid TiSi2 of a cycle's reactions is the usual form, against which this one's static energy is -0.015 eV an atom in rev-vdW-DF2. The film is taken to be this form of the crystal, though it may grow in another, or be amorphous.", "method": "Plane-wave PAW DFT in our DFT code. rev-vdW-DF2 made the structures and vibrations, from starts that learned potentials proposed, and r²SCAN+rVV10, optB88-vdW and RPBE are single points on those structures. optB88-vdW is close kin to rev-vdW-DF2, so their agreement shows little, and RPBE has no dispersion, so it binds large fragments too weakly. A star marks what is adsorbed. Each fragment is alone in its cell on a clean face, where a film that grows is crowded and rough. Energies are electronic, with no zero-point energy unless they say so. The slab is Ti30Si60, with its lowest 50 atoms held, in a cell of 1.36 nm² by 25 Å, with a dipole correction. Its k-mesh is 2×2 shifted for structures and 3×3 for energies, which are extrapolated from a Gaussian smearing of 0.2 eV. Each energy had a search for lower electronic states. rev-vdW-DF2's also tested for a magnet, and the other methods have spin only where it found one. Wavenumbers are with the slab held still, so by the reduced mass the stretch of a bond to one of its atoms is too low, by up to about half where that atom is much the lighter. Reactants and products are each at their lowest found, and apart, from runs that aren't among those timed here. Atoms count as bonded within 1.22 times the sum of their covalent radii plus 0.1 Å, and hollows of different stacking aren't told apart.", "search": "The learned potential PET-MAD began 18 scans and 40 guesses with the bonds half made, and refined the lowest, which it also tried at 24 other places. Another learned potential climbed from 32 copies of the lowest tops. A second search began from a low pose of CHCHCHCHCHC* that DFT had relaxed, and DFT also tried pulling that apart. DFT tried 1 of the lowest paths, and a lower one may exist. Moves between sites and conformers are taken to be faster than the step. One calculator jumped between all these structures, which is the likely cause of any warning on its trajectory's energy.", "known_errors": ["Against 15 barriers of small molecules on Ru, Rh, Ir and NiAl, derived from measurements (three are those of functionals that match molecular beams, one of them RPBE), the mean absolute error was 0.41 eV (46% of the mean size) in rev-vdW-DF2, 0.50 (55%) in r²SCAN+rVV10, 0.35 (39%) in optB88-vdW and 0.16 (18%) in RPBE. On average rev-vdW-DF2 put the 7 from the gas 0.56 eV (77%) too low, the 5 splittings on the surface 0.29 eV (31%) too low and the 3 recombinations 0.28 eV (22%) too high. In rev-vdW-DF2, 29 differences between them of over 0.2 eV (0.87 on average) were 58% off, and 86% had the right sign. So rev-vdW-DF2 missed our pass mark (0.2 eV and 25%, with differences under 50% off and 85% right in sign). RPBE met it. Trends between faces are barely tested. No measured case had a halogen, a precursor or a large ligand, or was on Mo or a silicide.", "A random 162 steps were searched again on PET-MAD alone, about three times as hard and from another seed. In rev-vdW-DF2 its top was over 0.1 eV lower (about 14% of a typical barrier) in 24, and that much higher in 11. Only 10 of the lower ones were converged saddles that lead to the products, and those were at most 0.5 eV lower.", "As a test of the program alone, VASP made r²SCAN+rVV10 single points on the same structures for 1099 steps of smaller fragments without spin. Its barriers differed from our DFT code's by a mean 0.004 eV (0.6% of their mean size), and by at most 0.03."], "outcome": "The top is a saddle that was converged on DFT's forces, with a negative curvature along its mode. DFT relaxations from its two sides gave the structures before and after it. Those could stop at 0.05 eV/Å, so either may be a shelf and no true minimum.", "top_above_the_reactants_eV": {"rev-vdW-DF2": 0.7, "r²SCAN+rVV10": 0.85, "optB88-vdW": 0.71, "RPBE": 0.79, "range": "0.15 eV, 20% of their mean size (0.15 eV without RPBE)"}, "reaction_energy_eV": {"rev-vdW-DF2": -0.63, "r²SCAN+rVV10": -0.63, "optB88-vdW": -0.6, "RPBE": -0.31, "range": "0.32 eV, 59% of their mean size (0.03 eV without RPBE)", "signs": "agree"}, "rates": {"about": "By transition-state theory, at kT/h over the highest in free energy of the top and the two sides, with no tunnelling, diffusion or count of equivalent paths. Where two fragments meet, a constant is per site, and is to be multiplied by both coverages. The adsorbate's atoms vibrate harmonically on a rigid slab, with imaginary modes and those under 50 cm⁻¹ raised to that, which understates the entropy of what is loosely bound.", "°C": [200, 300, 400], "forward": {"rev-vdW-DF2_zero_point_change_to_the_top_eV": -0.16, "rev-vdW-DF2_prefactor_over_the_top_at_300_°C_per_s": "8.6e+12", "log10_rate_constant_per_s": {"rev-vdW-DF2": [7.0, 8.1, 8.9], "r²SCAN+rVV10": [5.5, 6.8, 7.8], "optB88-vdW": [7.0, 8.1, 8.9], "RPBE": [6.1, 7.4, 8.3], "range": [1.5, 1.3, 1.1], "range_without_RPBE": [1.5, 1.3, 1.1]}}, "backward": {"rev-vdW-DF2_zero_point_change_to_the_top_eV": -0.07, "rev-vdW-DF2_prefactor_over_the_top_at_300_°C_per_s": "2.6e+13", "log10_rate_constant_per_s": {"rev-vdW-DF2": [-0.1, 2.3, 4.0], "r²SCAN+rVV10": [-1.7, 1.0, 2.9], "optB88-vdW": [0.1, 2.5, 4.2], "RPBE": [2.3, 4.3, 5.8], "range": [4.0, 3.3, 2.9], "range_without_RPBE": [1.8, 1.5, 1.3]}}}, "in_rev-vdW-DF2": {"apart": {"CHCHCHCHCHC*": "C to 2 Si and 2 Ti; C to 1 Si and 1 Ti (×2)", "CHCHCCHCHC*": "C to 2 Si and 2 Ti; C to 1 Ti (×3); C to 1 Si and 2 Ti; C to 1 Si and 1 Ti", "H*": "H to 1 Si"}, "along_the_path": {"before": {"eV_against_the_top_on_the_structures_mesh": -0.26, "parting_C6–H7_Å": 1.17, "bonded": "C to 1 Si and 2 Ti; C to 1 Si and 1 Ti; H to 1 Ti; C to 1 Si"}, "top": {"eV_against_the_top_on_the_structures_mesh": 0.0, "parting_C6–H7_Å": 1.57, "bonded": "C to 1 Si and 2 Ti; C to 1 Si and 1 Ti (×2); H to 1 Si and 1 Ti"}, "after": {"eV_against_the_top_on_the_structures_mesh": -0.26, "parting_C6–H7_Å": 2.36, "bonded": "C to 1 Si and 2 Ti; C to 1 Si and 1 Ti (×2); H to 1 Si and 1 Ti"}}, "at_the_top": {"bonds_to_the_slab_Å": {"C1–Si(s)": [1.83], "C1–Ti(s)": [2.2, 2.22], "C6–Si(s)": [1.95], "C6–Ti(s)": [2.54], "H7–Ti(s)": [1.85], "H7–Si(s)": [1.87], "C10–Si(s)": [1.86], "C10–Ti(s)": [2.66]}, "own_bonds_Å": {"C1–C2": 1.44, "C2–C4": 1.36, "C4–C6": 1.48, "C6–C8": 1.46, "C8–C10": 1.38}, "bader_charge_e": -3.04, "bader_charges_e": {"C1": -1.33, "C2": -0.0, "C4": -0.05, "C6": -0.73, "C8": -0.01, "C10": -0.86}, "work_function_eV": {"clean": 4.95, "with_it": 4.51}, "d_band_centre_of_the_bonded_atoms_when_clean_eV": 1.01, "largest_move_of_a_slab_atom_Å": 0.23, "wavenumbers_cm-1": "922i 148 177 205 256 289 325 335 431 458 512 559 600 698 725 758 799 905 925 993 1083 1122 1172 1200 1308 1348 1392 1438 1512 2971 3013 3023 3044", "structure_Å": "C1 0.00 0.00 0.43; C2 -0.53 -0.41 1.71; H3 0.12 -0.92 2.43; C4 -1.83 -0.17 2.03; H5 -2.23 -0.45 3.01; C6 -2.73 0.47 1.06; H7 -1.98 1.77 0.59; C8 -3.76 1.34 1.62; H9 -3.56 1.60 2.67; C10 -4.84 1.99 1.04; H11 -5.38 2.68 1.70; Ti(s) -1.34 1.04 -0.99; Ti(s) 1.21 -1.17 -0.99; Si(s) 1.20 1.33 0.08; Si(s) -3.23 -0.78 -0.35; Si(s) -1.50 3.49 0.05; Ti(s) -4.02 3.44 -1.03; Si(s) -5.75 1.38 -0.46"}}, "notes_on_the_results": {"doubts": ["CHCHCCHCHC* moves an atom of the slab by 1.24 Å, so it doesn't simply lie on the face as that was cut."]}, "run_times": ["a search for a fragment's poses with the learned potential PET-MAD (101 atoms): 783 s on 16 vCPUs (Intel Xeon).", "a search for a step's saddles with the learned potential PET-MAD, 2 runs (101 atoms): 962 to 1,288 s each on 16 vCPUs (AMD EPYC).", "rev-vdW-DF2 search for a saddle and its ends in our DFT code, with the learned potential PET-MAD choosing the steps, 3 runs (101 atoms): 299 to 2,830 s each on 16 vCPUs (AMD EPYC, Intel Xeon).", "rev-vdW-DF2 relaxation of a slab in our DFT code (90 atoms): 52 s on 16 vCPUs (Intel Xeon).", "rev-vdW-DF2 single point on a slab in our DFT code, with a search for lower electronic states, 3 runs (90 to 101 atoms): 31 to 283 s each on 16 vCPUs (AMD EPYC, Intel Xeon).", "r²SCAN+rVV10 single point on a slab in our DFT code, with a search for lower electronic states, 2 runs (90 to 101 atoms): 119 to 469 s each on 16 vCPUs (AMD EPYC, Intel Xeon).", "optB88-vdW single point on a slab in our DFT code, with a search for lower electronic states, 2 runs (90 to 101 atoms): 33 to 77 s each on 16 vCPUs (AMD EPYC).", "RPBE single point on a slab in our DFT code, with a search for lower electronic states, 2 runs (90 to 101 atoms): 44 to 81 s each on 16 vCPUs (AMD EPYC, Intel Xeon).", "searches for saddles and their ends with a learned potential, and not DFT (101 atoms): 6 s on one shared H100.", "rev-vdW-DF2 force constants of an adsorbate by finite differences in our DFT code, 2 runs (101 atoms): 702 to 1,286 s each on 16 vCPUs (AMD EPYC, Intel Xeon)."]}